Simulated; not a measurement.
{"series": "The resistivity of foreign atoms on the Ru site of RuAl", "what_changes": "the foreign element", "about": "These values are gathered from the members' own records, and the series may have further members that aren't given here. A pair of members is compared in the methods that have both. The methods disagree on it if two put it in opposite orders, each by more than any stated margin, and it's otherwise too close to tell if one is within that margin. Signs are counted likewise. A percentage is null where the mean size is within the margin. Agreement between methods doesn't show that they're right.", "quantities": [{"quantity": "the added resistivity in the dilute limit, in µΩ·cm per at.%, as a mean over directions", "methods_and_checks": ["The cold residual resistivity of a lone relaxed defect, by plane-wave PAW DFT, with no spin–orbit coupling. This method passed its lab check on elemental metals. The main method differed from the measured residual resistivities of 67 solutes and vacancies, in 12 elemental metals, by 30% on average, where our limit for passing is 35%. The 6 vacancies were off by a factor of 1.6 on average (5 too high), and the 12 solutes in cobalt by a factor of 1.6 on average (11 too low). The worst was a magnetic solute, too low by a factor of 4.9 in r²SCAN, but within a quarter in three other functionals. The main method differed from 6 less certain values, among them Ru's only two, by a factor of 2.3 on average. We found no measurement for Rh, Ir or a compound."], "members": [{"member": "H bound to a vacancy on the Ru site", "r²SCAN": 7.08, "PBEsol": 6.96, "RPBE": 7.16, "LAK": 7.28}, {"member": "B bound to a vacancy on the Ru site", "note": "In r²SCAN it's only metastable, since the same atoms are 0.70 eV lower as a pair: B on one of Al's sites, near Al on the Ru site.", "r²SCAN": 9.56, "PBEsol": 9.46, "RPBE": 9.66, "LAK": 9.82}, {"member": "C bound to a vacancy on the Ru site", "r²SCAN": 9.58, "PBEsol": 9.46, "RPBE": 9.71, "LAK": 9.85}, {"member": "N bound to a vacancy on the Ru site", "r²SCAN": 10.1, "PBEsol": 10.1, "RPBE": 10.2, "LAK": 10.1}, {"member": "O in a hole 2.0 Å from a vacancy on the Ru site", "r²SCAN": 10.6, "PBEsol": 10.5, "RPBE": 10.8, "LAK": 10.8}, {"member": "F bound to a vacancy on the Ru site", "r²SCAN": 9.55, "PBEsol": 9.3, "RPBE": 9.54, "LAK": 9.92}, {"member": "Mg", "r²SCAN": 6.83, "PBEsol": 6.78, "RPBE": 6.88, "LAK": 7.02}, {"member": "Si", "note": "In r²SCAN it lies 1.0 eV above two separate defects, Si on the Al site and Al on the Ru site, so it's probably only metastable against parting into those.", "r²SCAN": 7.83, "PBEsol": 8.02, "RPBE": 8.05, "LAK": 7.57}, {"member": "P", "note": "In r²SCAN it's only metastable, since the same atoms are 1.38 eV lower as a pair: P on one of Al's sites, near Al on the Ru site.", "r²SCAN": 9.59, "PBEsol": 9.84, "RPBE": 9.99, "LAK": 9.38}, {"member": "S", "note": "In r²SCAN it's only metastable, since the same atoms are 0.45 eV lower as a pair: S on one of Al's sites, near Al on the Ru site.", "r²SCAN": 12.5, "PBEsol": 12.5, "RPBE": 12.7, "LAK": 12.6}, {"member": "Cl", "r²SCAN": 12.5, "PBEsol": 12.3, "RPBE": 12.6, "LAK": 12.7}, {"member": "Ar", "note": "Its r²SCAN energy of formation is about 0.3 eV lower than in the small cell, and so may not have converged.", "r²SCAN": 12.5, "PBEsol": 12.4, "RPBE": 12.7, "LAK": 12.7}, {"member": "Ti", "note": "The small cell's value is 16% lower, so the large one's may not have converged. In r²SCAN it lies 0.6 eV above two separate defects, Ti on the Al site and Al on the Ru site, so it's probably only metastable against parting into those.", "r²SCAN": 7.31, "PBEsol": 7.78, "RPBE": 7.78, "LAK": 7.35}, {"member": "V", "note": "In r²SCAN it lies 0.8 eV above two separate defects, V on the Al site and Al on the Ru site, so it's probably only metastable against parting into those.", "r²SCAN": 5.72, "PBEsol": 6.43, "RPBE": 6.34, "LAK": 5.48}, {"member": "Cr", "r²SCAN": 4.63, "PBEsol": 3.79, "RPBE": 4.23}, {"member": "Mn", "note": "The functionals differ widely here. A magnetic defect's scattering depends on how near each puts its spin-split levels to the Fermi level, so the first one's value is no surer than the others'.", "r²SCAN": 4.64, "PBEsol": 3.78, "RPBE": 4.1}, {"member": "Fe", "r²SCAN": 3.44, "PBEsol": 3.25, "RPBE": 3.36}, {"member": "Co", "note": "Its final runs have a smearing of 0.03 eV, in place of our usual 0.1, unless this note says otherwise. The small cell's value is 82% higher, so the large one's may not have converged. In r²SCAN it adds 36% less on 3×3×3 k-points, in another electronic state, than on the 6×6×6 that give its value, so it may not have converged with the mesh. It has a moment only in r²SCAN, and r²SCAN tends to overstate metals' moments.", "r²SCAN": 0.902, "PBEsol": 0.607, "RPBE": 0.594}, {"member": "Ni", "r²SCAN": 1.92, "PBEsol": 1.99, "RPBE": 2.03, "LAK": 1.84}, {"member": "Cu", "r²SCAN": 3.56, "PBEsol": 3.6, "RPBE": 3.7, "LAK": 3.56}, {"member": "Zn", "r²SCAN": 5.03, "PBEsol": 5.08, "RPBE": 5.19, "LAK": 5.04}, {"member": "Ga", "r²SCAN": 6.14, "PBEsol": 6.26, "RPBE": 6.35, "LAK": 6.05}, {"member": "Ge", "note": "In r²SCAN it lies 0.3 eV above two separate defects, Ge on the Al site and Al on the Ru site, so it's probably only metastable against parting into those.", "r²SCAN": 7.03, "PBEsol": 7.27, "RPBE": 7.35, "LAK": 6.79}, {"member": "Zr", "note": "The small cell's value is 20% lower, so the large one's may not have converged. Its r²SCAN energy of formation is about 0.3 eV lower than in the small cell, and so may not have converged. In r²SCAN it lies 0.4 eV above two separate defects, Zr on the Al site and Al on the Ru site, so it's probably only metastable against parting into those.", "r²SCAN": 8.93, "PBEsol": 9.29, "RPBE": 9.34, "LAK": 8.89}, {"member": "Nb", "note": "The small cell's value is 23% lower, so the large one's may not have converged. In r²SCAN it lies 0.8 eV above two separate defects, Nb on the Al site and Al on the Ru site, so it's probably only metastable against parting into those.", "r²SCAN": 6.79, "PBEsol": 7.2, "RPBE": 7.13, "LAK": 6.54}, {"member": "Mo", "note": "In r²SCAN it lies 0.7 eV above two separate defects, Mo on the Al site and Al on the Ru site, so it's probably only metastable against parting into those.", "r²SCAN": 5.81, "PBEsol": 6.11, "RPBE": 6.11, "LAK": 5.62}, {"member": "Rh", "r²SCAN": 0.689, "PBEsol": 0.668, "RPBE": 0.714, "LAK": 0.731}, {"member": "Pd", "r²SCAN": 1.98, "PBEsol": 1.92, "RPBE": 2.05, "LAK": 2.16}, {"member": "Ag", "r²SCAN": 3.51, "PBEsol": 3.42, "RPBE": 3.62, "LAK": 3.85}, {"member": "In", "r²SCAN": 6.0, "PBEsol": 6.01, "RPBE": 6.17, "LAK": 6.13}, {"member": "Sn", "note": "Its r²SCAN energy of formation is about 0.3 eV lower than in the small cell, and so may not have converged.", "r²SCAN": 7.12, "PBEsol": 7.21, "RPBE": 7.35, "LAK": 7.1}, {"member": "Sb", "note": "Its r²SCAN energy of formation is about 0.3 eV lower than in the small cell, and so may not have converged. In r²SCAN it lies 0.4 eV above two separate defects, Sb on the Al site and Al on the Ru site, so it's probably only metastable against parting into those.", "r²SCAN": 8.26, "PBEsol": 8.44, "RPBE": 8.57, "LAK": 8.09}, {"member": "Hf", "note": "The small cell's value is 19% lower, so the large one's may not have converged. Its r²SCAN energy of formation is about 0.3 eV lower than in the small cell, and so may not have converged. In r²SCAN it lies 0.6 eV above two separate defects, Hf on the Al site and Al on the Ru site, so it's probably only metastable against parting into those.", "r²SCAN": 9.42, "PBEsol": 9.68, "RPBE": 9.8, "LAK": 9.65}, {"member": "Ta", "note": "The small cell's value is 21% lower, so the large one's may not have converged. In r²SCAN it lies 1.1 eV above two separate defects, Ta on the Al site and Al on the Ru site, so it's probably only metastable against parting into those.", "r²SCAN": 7.34, "PBEsol": 7.73, "RPBE": 7.72, "LAK": 7.26}, {"member": "W", "note": "In r²SCAN it lies 1.2 eV above two separate defects, W on the Al site and Al on the Ru site, so it's probably only metastable against parting into those.", "r²SCAN": 6.35, "PBEsol": 6.68, "RPBE": 6.68, "LAK": 6.18}, {"member": "Re", "note": "Spin–orbit coupling, which these values lack, raises the small cell's by 17%. In r²SCAN it lies 0.5 eV above two separate defects, Re on the Al site and Al on the Ru site, so it's probably only metastable against parting into those. It has a moment only in r²SCAN, and r²SCAN tends to overstate metals' moments.", "r²SCAN": 2.21, "PBEsol": 2.55, "RPBE": 2.61}, {"member": "Ir", "note": "Spin–orbit coupling, which these values lack, raises the small cell's by 20%.", "r²SCAN": 0.343, "PBEsol": 0.34, "RPBE": 0.36, "LAK": 0.344}, {"member": "Pt", "r²SCAN": 1.32, "PBEsol": 1.3, "RPBE": 1.39, "LAK": 1.37}], "agreement": {"margin": 0.1, "PBEsol against r²SCAN": {"on_each_member's_sign": {"agree": 38, "disagree": 0}, "on_each_pair's_order": {"agree": 672, "disagree": 6, "too_close_to_tell": 25}, "mean_difference": 0.0366, "mean_absolute_difference_as_percent_of_the_mean_size": 3.4, "mean_absolute_difference_in_changes_between_members_as_percent_of_their_mean_size": 8.4}, "RPBE against r²SCAN": {"on_each_member's_sign": {"agree": 38, "disagree": 0}, "on_each_pair's_order": {"agree": 676, "disagree": 4, "too_close_to_tell": 23}, "mean_difference": 0.158, "mean_absolute_difference_as_percent_of_the_mean_size": 3.6, "mean_absolute_difference_in_changes_between_members_as_percent_of_their_mean_size": 6.2}, "LAK against r²SCAN": {"on_each_member's_sign": {"agree": 33, "disagree": 0}, "on_each_pair's_order": {"agree": 504, "disagree": 2, "too_close_to_tell": 22}, "mean_difference": 0.0295, "mean_absolute_difference_as_percent_of_the_mean_size": 2.2, "mean_absolute_difference_in_changes_between_members_as_percent_of_their_mean_size": 5.7}}}]}